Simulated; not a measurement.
{"formula": "Ag2NpBr5", "space_group": "P1", "property": "effective masses", "method": {"name": "r²SCAN+rVV10 without spin–orbit coupling or phonons, as the bare bands' conductivity masses, averaged over each edge's carriers at 300 K", "program": "The DFT code and BoltzTraP2 26.3.1"}, "notes": ["A carrier's mass is the harmonic mean over directions.", "The distance to the next band is the least at one k-point, among the states within 0.1 eV of the edge.", "A density-of-states mass is that of one band with both spins which would hold as many carriers.", "The moments are held in their order, which a real crystal may have lost at 300 K. Another order, even of nearly the same energy, can halve or double a heavy mass.", "Values are capped at 50 mₑ. A heavier mass is only rough, and the interpolation's noise can make it far too light.", "In reality an actinide's 5f bands are much changed by spin–orbit coupling and by correlation, which are left out, so the figures for any edge that is made of them are only a rough guide.", "Coordinates of k are in the reciprocal axes of the conventional cell.", "The remaining notes are on the crystal's structure and ground state.", "A partly filled 5f shell has several states in r²SCAN, and a calculation can end in one that is up to 0.1 eV per atom above the lowest, with another gap and another ranking of the magnetic orders.", "The ground state's moments on neptunium are the spins alone, without the orbital moments that spin–orbit coupling brings. The real moments on neptunium, and their order, may be quite different, or they may vanish.", "r²SCAN puts the filled 5f levels of neptunium too high and the empty ones too low, so the real gap may be much wider than r²SCAN's, as it was by 1.5 to 2 eV in our tests of three dioxides.", "With spin–orbit coupling a gap in r²SCAN+rVV10 is usually too narrow, so it needn't be nearer the real one than the gap without.", "r²SCAN+rVV10 can choose the wrong magnetic order, or give one to a crystal that really has none."], "caution": "Some of these results are doubtful; see the notes after them.", "structure": {"cell": {"a": 5.859, "b": 6.93, "c": 7.029, "alpha": 81.4, "beta": 64.98, "gamma": 65.98}, "sites": [["Ag", "1a", 0, 0, 0], ["Ag", "1a", -0.2054, 0.6064, 0.7705], ["Np", "1a", 0.6149, 1.1982, 0.554], ["Br", "1a", 0.1162, 0.1874, 0.5633], ["Br", "1a", 0.5122, 0.0059, 0.9652], ["Br", "1a", 0.7106, 0.4039, 0.1623], ["Br", "1a", 0.3002, 0.6058, 0.7697], ["Br", "1a", 0.9208, 0.7822, 0.3702]], "relaxed_in": "r²SCAN+rVV10", "starting_structure": "a calculated one from the Alexandria database"}, "values": {"electron_mass_mₑ": 15, "electron_masses_by_direction_mₑ": {"at 2° from a": 5.6, "at 2° from the normal to the ac plane": "over 50", "normal to the ab plane": "over 50"}, "electron_density_of_states_mass_mₑ": 11, "effective_density_of_conduction_states_at_300_K_per_cm3": 8.8e+20, "conduction_bottom_at": "zone-boundary point k = (0.5, 0.5, 0.5)", "distance_to_the_next_conduction_band_of_its_spin_eV": 0.01, "distance_to_the_conduction_bottom_of_the_other_spin_eV": 0.26, "hole_mass_mₑ": 8.9, "hole_masses_by_direction_mₑ": {"at 4° from a": 4.3, "at 7° from [1−1−1]": 12, "at 6° from [01−1]": 49}, "hole_density_of_states_mass_mₑ": 7.3, "effective_density_of_valence_states_at_300_K_per_cm3": 4.9e+20, "valence_top_at": "zone-boundary point k = (0, 0, 0.5)", "distance_to_the_next_valence_band_of_its_spin_eV": 0.06, "distance_to_the_valence_top_of_the_other_spin_eV": 0.78}, "ground_state": {"method": "r²SCAN+rVV10", "program": "dft", "energy_above_hull_meV_per_atom": 84, "magnetic_order": "ferromagnetic", "kind_of_order_is_decided_in_this_method": false}, "notes_on_the_results": {"notes": ["Electrons, whose edge lies at the zone-boundary point k = (0.5, 0.5, 0.5): 5.61 mₑ at 2° from a, 62 at 2° from the normal to the ac plane and 220 normal to the ab plane, with a harmonic mean of 15.1. Their density-of-states mass, that of one band with both spins which would hold as many carriers as all their valleys do, is 10.7 mₑ. At the edge's own wavevector, the next band of its spin lies 0.06 eV higher. Among the states within 0.1 eV of the edge, that vertical distance falls to about 0.01 eV. The other spin's edge lies about 0.26 eV higher.", "HSE06 puts the conduction bottom at Γ, so the electrons' masses may differ from these.", "The gap of these bands, 1.73 eV, is well under HSE06's, 3.04, so their edges may be other states than the real ones, or have other shapes.", "The remaining notes are on the crystal's structure and ground state.", "The crystal's relaxation moved far from the starting structure.", "The magnetic order is undecided, since the lowest states are too close to rank with confidence."], "on_the_method": {"known_error": "We have no test on magnets or on bands as narrow as its electrons' and holes', whose masses depend strongly on the functional, and whose real carriers often hop as small polarons."}}, "run_times": {"this_property": ["r²SCAN+rVV10 single point with band energies, 6 runs (8 atoms, 224 k-points, spin-polarised): from 3.6 min (bands at 1 k-point) to 5.0 min (bands at 320 k-points) on 16 vCPUs (Intel Xeon), summing to 26 min.", "BoltzTraP2, band interpolation and Boltzmann transport (8 atoms, 9 bands, 411 irreducible k-points): 9 s on 4 vCPUs (AMD EPYC).", "Together these used 7.0 vCPU-hours."]}}